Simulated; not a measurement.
{"series": "Pt(PF3)*, on the clean faces of conductors", "what_changes": "the face", "about": "These values are gathered from the members' own records, and the series may have further members that aren't given here. A pair of members is compared in the methods that have both. The methods disagree on it if two put it in opposite orders, each by more than any stated margin, and it's otherwise too close to tell if one is within that margin. Signs are counted likewise. A percentage is null where the mean size is within the margin. Agreement between methods doesn't show that they're right.", "quantities": [{"quantity": "the energy of Pt(solid) + 3 HF(g) + PH3(g) → Pt(PF3)* + 3 H2(g), in eV", "methods_and_checks": ["Plane-wave PAW DFT. rev-vdW-DF2 made the structures and vibrations, from starts that learned potentials proposed, and r²SCAN+rVV10, optB88-vdW and RPBE are single points on those structures. optB88-vdW is close kin to rev-vdW-DF2, so their agreement shows little, and RPBE has no dispersion, so it binds large fragments too weakly. A star marks what is adsorbed. Each fragment is alone in its cell on a clean face, where a film that grows is crowded and rough. Energies are electronic, with no zero-point energy unless they say so. Against 9 binding energies of H, O and small molecules on Ru, Rh and Ir, derived from measurements, the mean absolute error was 0.33 eV (29% of the mean size) in rev-vdW-DF2, 0.49 (43%) in r²SCAN+rVV10, 0.33 (29%) in optB88-vdW and 0.29 (25%) in RPBE. In rev-vdW-DF2, all of them were too strong. RPBE's error is mostly that of NH₃ and two alkanes, which it binds too weakly or not at all. In rev-vdW-DF2, 7 differences between them of over 0.2 eV (0.61 on average) were 25% off, and 100% had the right sign. So rev-vdW-DF2 missed our pass mark (0.2 eV and 25%, with differences under 50% off and 85% right in sign). Trends between faces are barely tested. No measured case had a halogen, a precursor or a large ligand, or was on Mo or a compound. In all 26 whole reactions that were checked against tabulated enthalpies (of metal halides, carbonyls and RuO₄), all four methods put the way from the gaseous precursor to the film too far uphill, by a mean 1.6 to 1.9 eV a molecule (47% to 57% of the mean size). Their spread doesn't show this error, and how it's shared among the steps is unknown."], "members": [{"member": "Pt(111)", "rev-vdW-DF2": -2.23, "r²SCAN+rVV10": -2.61, "optB88-vdW": -2.42, "RPBE": -1.58}, {"member": "PtSi(011)", "rev-vdW-DF2": -2.77, "r²SCAN+rVV10": -3.21, "optB88-vdW": -2.9, "RPBE": -2.38}], "agreement": {"margin": 0.05, "all methods but RPBE": {"on_each_member's_sign": {"agree": 2, "disagree": 0}, "on_each_pair's_order": {"agree": 1, "disagree": 0}}, "all methods": {"on_each_member's_sign": {"agree": 2, "disagree": 0}, "on_each_pair's_order": {"agree": 1, "disagree": 0}}, "r²SCAN+rVV10 against rev-vdW-DF2": {"on_each_member's_sign": {"agree": 2, "disagree": 0}, "on_each_pair's_order": {"agree": 1, "disagree": 0}, "mean_difference": -0.41, "mean_absolute_difference_as_percent_of_the_mean_size": 16.4, "mean_absolute_difference_in_changes_between_members_as_percent_of_their_mean_size": 11.1}, "optB88-vdW against rev-vdW-DF2": {"on_each_member's_sign": {"agree": 2, "disagree": 0}, "on_each_pair's_order": {"agree": 1, "disagree": 0}, "mean_difference": -0.16, "mean_absolute_difference_as_percent_of_the_mean_size": 6.4, "mean_absolute_difference_in_changes_between_members_as_percent_of_their_mean_size": 11.1}, "RPBE against rev-vdW-DF2": {"on_each_member's_sign": {"agree": 2, "disagree": 0}, "on_each_pair's_order": {"agree": 1, "disagree": 0}, "mean_difference": 0.52, "mean_absolute_difference_as_percent_of_the_mean_size": 20.8, "mean_absolute_difference_in_changes_between_members_as_percent_of_their_mean_size": 48.1}}}]}